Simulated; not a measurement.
{"formula": "Ba5Ag2AuO", "space_group": "Cmc2_1", "property": "relaxed structure and formation energy", "method": {"name": "r²SCAN", "program": "dft", "known_error": "On alloys and other crystals with few anions or none in our tests, it missed measured formation enthalpies by 0.05 eV per atom and volumes by 1.5% on average. Its competing phases and elements may have used any of our builds. Put on one zero, their energies agreed within 0.13 meV per atom in nine of ten, but about one magnetic run in fifty ended in another state."}, "notes": ["DFT took every step of the relaxation. No distortion of lower symmetry was looked for, except any that an order of spins or orbitals brings, so the crystal may be unstable against one.", "The values with spin–orbit coupling rest on a further run, with no atom moved. All the others leave it out.", "The hull is built from a list of measured and predicted phases of these elements, in the same method. Most of those were relaxed by a learned potential and then loosely by DFT, which in a few left the potential's cell as it was.", "In our tests the cohesive energies of 22 transition metals missed by 0.4 eV per atom on average, and a compound carries its elements' errors in proportion.", "The states at the Fermi level are averaged over about 0.1 eV.", "A label such as Ba1 counts that element's sites, in the structure's order.", "The formation energy is relative to bcc Ba, fcc Ag, fcc Au and O₂ molecules.", "Our list of phases has no other structure of this formula, so none was compared."], "caution": "Some of these results are doubtful; see the notes after them.", "structure": {"cell": {"a": 4.627, "b": 20.4, "c": 14.388}, "sites": [["Ba", "4a", 0, 0.0083, 0], ["Ba", "4a", 0, 0.1574, 0.2565], ["Ba", "4a", 0, 0.1673, 0.6179], ["Ba", "4a", 0, 0.2074, 0.9307], ["Ba", "4a", 0, 0.4749, 0.2246], ["Ag", "4a", 0, 0.3693, 0.5783], ["Ag", "4a", 0, 0.3857, 0.9261], ["Au", "4a", 0, 0.3155, 0.2794], ["O", "4a", 0, 0.0451, 0.65]], "relaxed_in": "r²SCAN", "before_relaxation": {"source": "a calculated one from the Alexandria database", "space_group": "Cmc2_1", "cell": {"a": 4.663, "b": 20.586, "c": 14.61}, "sites": [["Ba", "4a", 0, 0.0101, 0], ["Ba", "4a", 0, 0.16, 0.2552], ["Ba", "4a", 0, 0.1661, 0.619], ["Ba", "4a", 0, 0.2098, 0.9318], ["Ba", "4a", 0, 0.4779, 0.2264], ["Ag", "4a", 0, 0.3673, 0.579], ["Ag", "4a", 0, 0.3869, 0.9243], ["Au", "4a", 0, 0.3182, 0.2815], ["O", "4a", 0, 0.0433, 0.6506]]}}, "values": {"formation_energy_eV_per_atom": -0.872, "energy_above_hull_meV_per_atom": 47, "cohesive_energy_eV_per_atom": 3.34, "band_gap_eV": 0.0, "states_at_fermi_level_per_eV_per_atom": 0.63, "unenhanced_sommerfeld_coefficient_mJ_per_K2_per_mol_of_atoms": 1.48, "density_g_per_cm3": 5.46, "volume_Å3_per_atom": 37.72, "magnetic_order": "none", "formation_energy_with_spin_orbit_eV_per_atom": -0.87, "band_gap_with_spin_orbit_eV": 0.0, "states_at_fermi_level_with_spin_orbit_per_eV_per_atom": 0.63, "dimensions_of_bonding": 3, "is_polar": true, "nearest_neighbours_Å": {"Ba–O": 2.42, "Ba–Au": 3.21, "Ba–Ag": 3.48}, "neighbours": {"Ba1": "1 O at 2.42 Å and 4 Ag (2 at 3.57 and 2 at 3.59 Å)", "Ba2": "1 Au at 3.24 Å and 4 Ag (2 at 3.48 and 2 at 3.50 Å)", "Ba3": "1 O at 2.54 Å, 2 Au at 3.30 Å, 3 Ag (2 at 3.76 and 1 at 4.16 Å) and 3 Ba (1 at 3.96 and 2 at 4.01 Å)", "Ba4": "2 Au at 3.21 Å and 3 Ag (2 at 3.51 and 1 at 3.64 Å)", "Ba5": "2 O at 2.58 Å (127° apart), 1 Au at 3.35 Å, 2 Ag at 3.81 and 4.06 Å and 4 Ba (2 at 4.01 and 2 at 4.03 Å)", "Ag1 and Ag2": "8 Ba at 3.48 to 4.16 Å", "Au": "6 Ba at 3.21 to 3.35 Å [octahedron, angles 74 to 108°]", "O": "4 Ba (1 at 2.42, 1 at 2.54 and 2 at 2.58 Å) [OBa₄ tetrahedron, angles 103 to 127°]"}, "lowest_mixture_of_other_formulas": [{"formula": "BaAg", "space_group": "Pnma", "share_of_atoms": 0.444, "formation_energy_eV_per_atom": -0.267, "structure_is_from": "the Materials Project"}, {"formula": "Ba2Au", "space_group": "Fd-3m", "share_of_atoms": 0.333, "formation_energy_eV_per_atom": -0.562, "structure_is_from": "Alexandria"}, {"formula": "BaO", "space_group": "Fm-3m", "share_of_atoms": 0.222, "formation_energy_eV_per_atom": -2.759, "structure_is_from": "the Materials Project"}], "energy_above_that_mixture_meV_per_atom": 47}, "notes_on_the_results": {"notes": ["Started from a learned potential's guess instead, DFT relaxes the crystal into another form, which isn't clearly lower.", "No lower state came from starting with parallel spins."]}, "run_times": {"relaxation_and_ground_state": ["The learned potential PET-MAD, first guess at the structure, which DFT may not use (18 atoms): 27 s on 4 vCPUs (AMD EPYC).", "r²SCAN single point, 2 runs (18 atoms, 20 k-points, spin-polarised): 1.9 to 2.1 min each on 4 vCPUs (Intel Xeon).", "r²SCAN single point, 6 runs (18 atoms, 81 k-points, light settings): from 20 s to 52 s (spin-polarised) on 16 vCPUs (Intel Xeon), summing to 3.5 min.", "r²SCAN relaxation, 6 runs (18 atoms): from 21 s (144 k-points, 3 steps) to 85 s (144 k-points, 5 steps) on 16 vCPUs, summing to 5.4 min.", "r²SCAN single point with band energies (18 atoms, 80 k-points, bands at 98 k-points): 31 s on 16 vCPUs (AMD EPYC).", "r²SCAN single point with density of states (18 atoms, 40 k-points, 320-point k-mesh for the density of states): 40 s on 16 vCPUs (Intel Xeon).", "r²SCAN+SOC single point with density of states (18 atoms, 40 k-points, 320-point k-mesh for the density of states): 3.3 min on 16 vCPUs (Intel Xeon).", "Together these used 3.9 vCPU-hours."]}}